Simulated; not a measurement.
{"formula": "C15H9NO3", "space_group": "P2_1", "property": "refractive index and optical absorption", "method": {"name": "r²SCAN+rVV10 by independent particles, moved to HSE06's gap, without excitons, local fields, phonons or spin–orbit coupling", "program": "dft", "known_error": "In our tests on three crystals of molecules or rare-gas atoms the refractive index was 6 to 9% too high, partly because their relaxed cells are denser than the measured ones."}, "notes": ["Local fields, which are strong in a molecule or a molecular ion, would lower the index most along its bonds, and can halve the birefringence, though they hardly changed a carbonate's.", "The onsets rest on HSE06's gap, which is too narrow in such crystals, and leave out excitons, which lower a real edge and so take back much of that error, or reverse it. In our two tests, that gap lay 0.3 and 0.4 eV above the measured edge of absorption.", "Coordinates of k are in the reciprocal axes of the conventional cell."], "caution": "The crystal's structure or ground state is in some doubt; see the notes after the results.", "values": {"refractive_index_at_long_wavelengths": 1.93, "electronic_permittivity": 3.74, "refractive_index_at_589_nm": 2.07, "refractive_index_at_589_nm_by_polarisation": {"nearly perpendicular to the bc plane": 1.64, "along b": 2.08, "at 5° from c": 2.41}, "birefringence_at_long_wavelengths": 0.617, "birefringence_at_589_nm": 0.768, "abbe_number": null, "onset_of_direct_absorption_at_1_per_μm_eV": 2.72, "onset_above_band_gap_eV": 0.04, "onset_of_direct_absorption_at_10_per_μm_eV": 2.85, "direct_absorption_at_589_nm_per_μm": 0, "efficiency_of_an_ideal_solar_cell_0.5_μm_thick_by_direct_absorption_percent": 8.4}, "structure": {"cell": {"a": 7.385, "b": 7.084, "c": 10.882, "beta": 98.04}, "sites": [["C", "2a", 0.0692, 0, 0.2563], ["C", "2a", 0.1021, 0.1229, 0.3563], ["C", "2a", 0.1092, 0.0446, 0.1387], ["C", "2a", 0.1771, 0.2977, 0.3376], ["C", "2a", 0.1855, 0.2192, 0.1216], ["C", "2a", 0.2196, 0.3463, 0.2205], ["C", "2a", 0.2997, 0.5358, 0.2034], ["C", "2a", 0.3015, 0.8338, 0.7958], ["C", "2a", 0.2992, 0.8659, 0.67], ["C", "2a", 0.3287, 0.5835, 0.0797], ["C", "2a", 0.3435, 0.6188, 0.9723], ["C", "2a", 0.3525, 0.6559, 0.846], ["C", "2a", 0.3498, 0.7232, 0.5936], ["C", "2a", 0.406, 0.5128, 0.7691], ["C", "2a", 0.4051, 0.548, 0.6438], ["H", "2a", 0.0653, 0.083, 0.4453], ["H", "2a", 0.081, 0.9441, 0.0636], ["H", "2a", 0.2011, 0.399, 0.4127], ["H", "2a", 0.2187, 0.2577, 0.0311], ["H", "2a", 0.2602, 0.944, 0.8548], ["H", "2a", 0.2564, 1.0028, 0.6322], ["H", "2a", 0.3447, 0.7463, 0.4948], ["H", "2a", 0.4483, 0.3764, 0.808], ["H", "2a", 0.4475, 0.4373, 0.5853], ["O", "2a", 0.0313, 0.2712, 0.6187], ["O", "2a", 0.0678, 0.2217, 0.8169], ["O", "2a", 0.3361, 0.6469, 0.2898], ["N", "2a", 0.0154, 0.3181, 0.7249]], "relaxed_in": "r²SCAN+rVV10", "starting_structure": "a measured one from the Crystallography Open Database"}, "ground_state": {"method": "r²SCAN+rVV10", "program": "dft", "energy_above_hull_meV_per_atom": 409, "magnetic_order": "none"}, "notes_on_the_results": {"notes": ["Every transition is moved up by 0.70 eV, which makes the least direct gap 2.68 eV, as in HSE06. That is also its band gap.", "The transition across r²SCAN+rVV10's least direct gap, at the zone-boundary point k = (0, 0, 0.5), is weak: its Kane energy 2|p|²/m is 0.08 eV, as a mean over polarisations. The first transition at that point whose mean Kane energy is 1 eV or more lies 1.11 eV higher.", "Some polarisation reaches 1 per μm at 2.69 eV, and at 2.81 eV all of them do, a spread of 0.12 eV. The first polarisation lies along b and the last nearly perpendicular to the bc plane, 90° apart.", "Up to 10 eV, the mean ε₂, smoothed by 0.1 eV, has 7 peaks, of which the lowest in energy and the most prominent are 1.6 at 3.0 eV, 6.0 at 4.0 eV, 4.0 at 5.2 eV and 5.5 at 6.2 eV.", "The mean index rises by 0.1711 from 656 to 486 nm, for an Abbe number of 6.3, which doesn't count, since the crystal absorbs at or near those wavelengths.", "Sunlight (AM1.5G) offers 4.2 mA/cm² above the band gap of 2.68 eV, of which a film 500 nm thick on a mirror, with no reflection at its front, absorbs 3.8. With only the radiative loss of a perfect absorber with that gap, a film's efficiency would be 8.4%.", "The remaining notes are on the crystal's structure and ground state.", "Its volume ends 5% smaller than in the measured structure from which it began. The calculation leaves out thermal and zero-point expansion.", "In our tests on crystals of molecules, so narrow a gap in r²SCAN+rVV10 was typically 25 to 40% narrower than HSE06's, which may itself be too narrow."]}, "run_times": {"this_property": ["HSE06 single point with band energies (56 atoms, 18 k-points, bands at 6 k-points): 18 s on 32 vCPUs (AMD EPYC).", "r²SCAN+rVV10 single point with independent-particle optics (56 atoms, 36 k-points, 18-point k-mesh for the optics, 228 bands, k·p interpolation between the k-points): 52 s on 16 vCPUs (Intel Xeon).", "r²SCAN+rVV10 single point with independent-particle optics (56 atoms, 36 k-points, 1 k-point for the optics, 73 empty bands): 45 s on 16 vCPUs (Intel Xeon).", "Together these used 35 vCPU-minutes."]}}